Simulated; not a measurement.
{"material": "Bi(0001) on SiC(110) (zinc blende structure)", "family": "metal films on covalent crystals", "design": {"metal": "Bi(0001)", "substrate": "SiC(110)"}, "interface": "Bi(0001) on SiC(110) (zinc blende structure)", "metal_structure": "α-arsenic", "model": "A clean film on a clean face, at 0 K. It is strained to a common cell with at least six of its atoms to a layer, and never to a smaller one or a multiple of that, even where the two lattices match, so it usually meets the face at many different sites. The work of adhesion is the work to part them, or twice the metal's surface energy if that is less. The contact angle follows from it by the Young–Dupré equation.", "method": "r²SCAN+rVV10 with PAW at 450 eV, in the DFT code. The learned potential PET-MAD searched for the face's reconstruction and the film's placing, and DFT relaxed the lowest that it found, with the ceramic's lower half held and the film's outer layers rigid. There is no dipole correction. Each material's crystal and surface energy, and an insulator's band edges, were calculated once beforehand, and aren't among this design's timed runs.", "check_against_measurements": {"summary": "This method failed its check. The work of adhesion was compared with published wetting, mostly read at second hand. Nearly all is of liquid drops, whose works were divided by 0.78, the median ratio of the liquids' measured tensions to the calculated surface energies. On 27 pairs, changes were 0.65 J/m² off, where 0.45 was allowed and predicting none gives 0.61, and the values were 0.7 J/m² too high on average, perhaps because the measured faces were oxidised. Changes of metal on one crystal were 0.44 off, against 0.70, and changes of crystal 0.92, against 0.36. The angle was not scored, and the height and the barrier are unchecked. Only six of the listed crystals were compared, and no film of Sb, Bi or a compound.", "properties": {}}, "warnings": ["A barrier below about 1 eV may be no barrier at all, since r²SCAN's Fermi level stops near its own conduction edge, which lies up to 0.8 eV below HSE06's.", "There is no spin–orbit coupling, which weakens the bonds of metallic bismuth, and lowers the conduction edge of a compound of lead or bismuth."], "caution": "Some of these results are doubtful; see the notes after them.", "work_of_adhesion_J_per_m2": 0.62, "work_to_part_J_per_m2": 1.11, "work_to_part_before_sides_relax_J_per_m2": 2.53, "work_to_part_by_PET_MAD_J_per_m2": 0.72, "given_back_as_sides_relax_J_per_m2": {"film": 0.81, "ceramic": 0.6}, "contact_angle_degrees": 0, "metal_surface_energy_J_per_m2": 0.31, "ceramic_surface_energy_mean_of_both_faces_J_per_m2": 3.4, "first_layer_above_highest_ceramic_atom_angstrom": 1.73, "first_layer_to_nearest_ceramic_atom": {"Bi–C": {"least_angstrom": 2.36, "mean_angstrom": 2.45, "film_atoms": 6, "film_atoms_near_the_least": 6, "near_means_within_angstrom": 0.35}, "Bi–Si": {"least_angstrom": 2.76, "mean_angstrom": 2.83, "film_atoms": 6, "film_atoms_near_the_least": 6, "near_means_within_angstrom": 0.35}}, "in_the_top_angstrom_of_a_cell_of_the_bare_face": "1 C and 1 Si", "area_angstrom2": 107.1, "film_principal_strains": [0.048, -0.0374], "angle_as_laid_between_film_shortest_in_plane_bond_and_face_shortest_repeat_degrees": 27.9, "k_mesh": [6, 1, 1], "electron_barrier_with_HSE06_edges_eV": 0.6, "ceramic_HSE06_gap_on_its_mesh_eV": 2.22, "barrier_range_over_the_middle_atoms_eV": 0.31, "barrier_definition": "The bulk's HSE06 conduction edge, lined up on the electrostatic potential at the slab's middle atoms, less the slab's r²SCAN+rVV10 Fermi level. The range is the span of those atoms' line-ups. That span is between single sites of a thin, relaxed slab, and isn't the mean's error. In 173 test designs the innermost atoms alone moved the mean by at most about 0.25 eV.", "bulk_HSE06_and_r2SCAN_edges_seconds_on_16_CPUs": 9, "crystals": ["Bi is indexed in R-3m, with a = 4.521 Å, c = 12.034 Å, as DFT relaxed it. It started from the Crystallography Open Database's entry 9009658, which PET-MAD relaxed first."], "structure_relaxed_by_PET_MAD": {"cell_angstrom": [[0.0, 4.352, 0.0], [-24.616, 0.0, 0.0], [0.0, 0.0, 30.481]], "elements": ["C", "C", "C", "C", "C", "C", "C", "C", "Si", "Si", "Si", "Si", "Si", "Si", "Si", "Si", "C", "C", "C", "C", "C", "C", "C", "C", "Si", "Si", "Si", "Si", "Si", "Si", "Si", "Si", "C", "C", "C", "C", "C", "C", "C", "C", "Si", "Si", "Si", "Si", "Si", "Si", "Si", "Si", "C", "C", "C", "C", "C", "C", "C", "C", "Si", "Si", "Si", "Si", "Si", "Si", "Si", "Si", "C", "C", "C", "C", "C", "C", "C", "C", "Si", "Si", "Si", "Si", "Si", "Si", "Si", "Si", "C", "C", "C", "C", "C", "C", "C", "C", "Si", "Si", "Si", "Si", "Si", "Si", "Si", "Si", "Bi", "Bi", "Bi", "Bi", "Bi", "Bi", "Bi", "Bi", "Bi", "Bi", "Bi", "Bi", "Bi", "Bi", "Bi", "Bi", "Bi", "Bi", "Bi", "Bi", "Bi", "Bi", "Bi", "Bi", "Bi", "Bi", "Bi", "Bi", "Bi", "Bi", "Bi", "Bi", "Bi", "Bi", "Bi", "Bi"], "positions_angstrom": [[-19.994, 3.303, 5.5], [-16.917, 3.303, 5.5], [-13.84, 3.303, 5.5], [-10.763, 3.303, 5.5], [-7.686, 3.303, 5.5], [-4.609, 3.303, 5.5], [-1.532, 3.303, 5.5], [-23.071, 3.303, 5.5], [-21.532, 4.153, 5.724], [-18.455, 4.153, 5.724], [-15.378, 4.153, 5.724], [-12.301, 4.153, 5.724], [-9.224, 4.153, 5.724], [-6.147, 4.153, 5.724], [-3.07, 4.153, 5.724], [-24.609, 4.153, 5.724], [-21.536, 1.123, 7.006], [-18.459, 1.123, 7.006], [-15.382, 1.123, 7.006], [-12.304, 1.123, 7.006], [-9.228, 1.123, 7.006], [-6.15, 1.123, 7.006], [-3.073, 1.123, 7.006], [-24.613, 1.123, 7.006], [-19.997, 2.186, 6.974], [-16.92, 2.186, 6.974], [-13.843, 2.186, 6.974], [-10.766, 2.186, 6.974], [-7.689, 2.186, 6.974], [-4.612, 2.186, 6.974], [-1.535, 2.186, 6.974], [-23.074, 2.186, 6.974], [-20.001, 3.264, 8.569], [-16.924, 3.264, 8.569], [-13.847, 3.264, 8.569], [-10.77, 3.264, 8.569], [-7.693, 3.264, 8.569], [-4.616, 3.264, 8.569], [-1.539, 3.264, 8.569], [-23.078, 3.264, 8.569], [-21.539, 0.0, 8.569], [-18.462, 0.0, 8.569], [-15.385, 0.0, 8.569], [-12.308, 0.0, 8.569], [-9.231, 0.0, 8.569], [-6.154, 0.0, 8.569], [-3.077, 0.0, 8.569], [0.0, 0.0, 8.569], [-21.534, 1.078, 10.107], [-18.464, 1.086, 10.111], [-15.39, 1.096, 10.087], [-12.305, 1.084, 10.107], [-9.241, 1.083, 10.108], [-6.15, 1.094, 10.098], [-3.076, 1.098, 10.101], [0.007, 1.092, 10.105], [-19.994, 2.166, 10.106], [-16.922, 2.18, 10.097], [-13.851, 2.172, 10.087], [-10.773, 2.172, 10.127], [-7.689, 2.169, 10.092], [-4.615, 2.189, 10.114], [-1.541, 2.179, 10.097], [-23.075, 2.168, 10.099], [-19.988, 3.235, 11.684], [-16.925, 3.295, 11.627], [-13.859, 3.29, 11.598], [-10.781, 3.226, 11.737], [-7.695, 3.289, 11.611], [-4.612, 3.296, 11.668], [-1.525, 3.306, 11.629], [-23.076, 3.247, 11.662], [-21.528, -0.037, 11.638], [-18.459, -0.002, 11.667], [-15.389, 0.035, 11.661], [-12.314, -0.02, 11.653], [-9.243, -0.023, 11.652], [-6.151, 0.025, 11.682], [-3.076, 0.029, 11.684], [-24.603, 0.008, 11.654], [-21.531, 1.03, 13.153], [-18.417, 1.098, 13.208], [-15.39, 1.157, 13.136], [-12.388, 1.07, 13.168], [-9.193, 1.08, 13.159], [-6.169, 1.142, 13.16], [-3.053, 1.155, 13.152], [-24.63, 1.125, 13.191], [-20.001, 2.057, 13.184], [-16.897, 2.155, 13.106], [-13.882, 2.155, 13.065], [-10.793, 2.031, 13.292], [-7.673, 2.136, 13.06], [-4.616, 2.09, 13.136], [-1.552, 2.147, 13.078], [-23.038, 2.1, 13.168], [-33.005, 4.086, 14.971], [-29.279, 3.538, 15.537], [-25.368, 4.126, 15.075], [-21.668, 3.783, 14.998], [-17.473, 4.06, 15.091], [-37.948, 4.1, 14.96], [-35.487, 2.695, 15.959], [-31.371, 5.901, 16.931], [-27.317, 1.48, 16.812], [-23.238, 5.629, 16.965], [-19.366, 2.403, 16.876], [-39.965, 5.616, 16.837], [-37.601, 4.877, 19.358], [-33.498, 2.701, 19.358], [-29.395, 4.877, 19.358], [-25.293, 2.701, 19.358], [-21.19, 4.877, 19.358], [-17.087, 2.701, 19.358], [-34.866, 4.877, 20.97], [-30.763, 2.701, 20.97], [-26.66, 4.877, 20.97], [-22.558, 2.701, 20.97], [-18.455, 4.877, 20.97], [-38.968, 2.701, 20.97], [-36.233, 2.701, 23.369], [-32.131, 4.877, 23.369], [-28.028, 2.701, 23.369], [-23.925, 4.877, 23.369], [-19.822, 2.701, 23.369], [-40.336, 4.877, 23.369], [-37.601, 4.877, 24.982], [-33.498, 2.701, 24.982], [-29.395, 4.877, 24.982], [-25.293, 2.701, 24.982], [-21.19, 4.877, 24.982], [-17.087, 2.701, 24.982]]}, "structure_relaxed_by_DFT": {"cell_angstrom": [[0.0, 4.352, 0.0], [-24.616, 0.0, 0.0], [0.0, 0.0, 30.481]], "elements": ["C", "C", "C", "C", "C", "C", "C", "C", "Si", "Si", "Si", "Si", "Si", "Si", "Si", "Si", "C", "C", "C", "C", "C", "C", "C", "C", "Si", "Si", "Si", "Si", "Si", "Si", "Si", "Si", "C", "C", "C", "C", "C", "C", "C", "C", "Si", "Si", "Si", "Si", "Si", "Si", "Si", "Si", "C", "C", "C", "C", "C", "C", "C", "C", "Si", "Si", "Si", "Si", "Si", "Si", "Si", "Si", "C", "C", "C", "C", "C", "C", "C", "C", "Si", "Si", "Si", "Si", "Si", "Si", "Si", "Si", "C", "C", "C", "C", "C", "C", "C", "C", "Si", "Si", "Si", "Si", "Si", "Si", "Si", "Si", "Bi", "Bi", "Bi", "Bi", "Bi", "Bi", "Bi", "Bi", "Bi", "Bi", "Bi", "Bi", "Bi", "Bi", "Bi", "Bi", "Bi", "Bi", "Bi", "Bi", "Bi", "Bi", "Bi", "Bi", "Bi", "Bi", "Bi", "Bi", "Bi", "Bi", "Bi", "Bi", "Bi", "Bi", "Bi", "Bi"], "positions_angstrom": [[-19.994, 3.303, 5.5], [-16.917, 3.303, 5.5], [-13.84, 3.303, 5.5], [-10.763, 3.303, 5.5], [-7.686, 3.303, 5.5], [-4.609, 3.303, 5.5], [-1.532, 3.303, 5.5], [-23.071, 3.303, 5.5], [-21.532, 4.153, 5.724], [-18.455, 4.153, 5.724], [-15.378, 4.153, 5.724], [-12.301, 4.153, 5.724], [-9.224, 4.153, 5.724], [-6.147, 4.153, 5.724], [-3.07, 4.153, 5.724], [-24.609, 4.153, 5.724], [-21.536, 1.123, 7.006], [-18.459, 1.123, 7.006], [-15.382, 1.123, 7.006], [-12.304, 1.123, 7.006], [-9.228, 1.123, 7.006], [-6.15, 1.123, 7.006], [-3.073, 1.123, 7.006], [-24.613, 1.123, 7.006], [-19.997, 2.186, 6.974], [-16.92, 2.186, 6.974], [-13.843, 2.186, 6.974], [-10.766, 2.186, 6.974], [-7.689, 2.186, 6.974], [-4.612, 2.186, 6.974], [-1.535, 2.186, 6.974], [-23.074, 2.186, 6.974], [-20.001, 3.264, 8.569], [-16.924, 3.264, 8.569], [-13.847, 3.264, 8.569], [-10.77, 3.264, 8.569], [-7.693, 3.264, 8.569], [-4.616, 3.264, 8.569], [-1.539, 3.264, 8.569], [-23.078, 3.264, 8.569], [-21.539, 0.0, 8.569], [-18.462, 0.0, 8.569], [-15.385, 0.0, 8.569], [-12.308, 0.0, 8.569], [-9.231, 0.0, 8.569], [-6.154, 0.0, 8.569], [-3.077, 0.0, 8.569], [0.0, 0.0, 8.569], [-21.533, 1.079, 10.117], [-18.466, 1.084, 10.108], [-15.384, 1.097, 10.081], [-12.303, 1.087, 10.108], [-9.236, 1.084, 10.114], [-6.153, 1.11, 10.094], [-3.076, 1.123, 10.092], [0.002, 1.107, 10.101], [-19.994, 2.17, 10.129], [-16.918, 2.176, 10.085], [-13.85, 2.176, 10.084], [-10.772, 2.175, 10.128], [-7.694, 2.18, 10.097], [-4.616, 2.204, 10.095], [-1.538, 2.2, 10.096], [-23.075, 2.178, 10.098], [-19.985, 3.215, 11.74], [-16.909, 3.285, 11.596], [-13.858, 3.288, 11.598], [-10.778, 3.226, 11.734], [-7.68, 3.283, 11.63], [-4.61, 3.337, 11.622], [-1.543, 3.341, 11.622], [-23.089, 3.27, 11.644], [-21.524, -0.039, 11.659], [-18.446, -0.028, 11.651], [-15.387, 0.036, 11.649], [-12.315, -0.024, 11.65], [-9.238, -0.026, 11.66], [-6.161, 0.044, 11.651], [-3.078, 0.072, 11.656], [-24.613, 0.036, 11.657], [-21.562, 1.047, 13.169], [-18.365, 1.054, 13.163], [-15.388, 1.143, 13.15], [-12.386, 1.064, 13.165], [-9.199, 1.072, 13.162], [-6.135, 1.158, 13.168], [-3.071, 1.2, 13.157], [-24.653, 1.16, 13.182], [-19.958, 2.003, 13.29], [-16.887, 2.168, 13.079], [-13.88, 2.138, 13.054], [-10.794, 2.026, 13.282], [-7.701, 2.167, 13.134], [-4.615, 2.183, 13.085], [-1.544, 2.21, 13.09], [-23.068, 2.126, 13.132], [-33.116, 4.174, 15.039], [-29.568, 4.11, 15.064], [-25.796, 4.351, 15.098], [-22.168, 3.975, 14.966], [-17.392, 4.171, 14.986], [-37.922, 4.071, 14.943], [-35.504, 2.634, 15.976], [-31.161, 6.297, 16.902], [-27.716, 2.022, 16.877], [-23.572, 5.614, 17.017], [-19.804, 2.573, 16.006], [-39.666, 5.68, 16.916], [-37.673, 4.904, 19.229], [-33.57, 2.729, 19.229], [-29.467, 4.904, 19.229], [-25.364, 2.729, 19.229], [-21.262, 4.904, 19.229], [-17.159, 2.729, 19.229], [-34.937, 4.904, 20.842], [-30.835, 2.729, 20.842], [-26.732, 4.904, 20.842], [-22.629, 2.729, 20.842], [-18.526, 4.904, 20.842], [-39.04, 2.729, 20.842], [-36.305, 2.729, 23.24], [-32.202, 4.904, 23.24], [-28.1, 2.729, 23.24], [-23.997, 4.904, 23.24], [-19.894, 2.729, 23.24], [-40.408, 4.904, 23.24], [-37.673, 4.904, 24.853], [-33.57, 2.729, 24.853], [-29.467, 4.904, 24.853], [-25.364, 2.729, 24.853], [-21.262, 4.904, 24.853], [-17.159, 2.729, 24.853]]}, "work_of_adhesion_is_capped": "The calculated work to part is larger than the metal's own work of cohesion, so the work of adhesion is the latter. The work to part is the interface's, and a margin of under about 0.1 J/m² doesn't settle which would break first.", "notes_on_the_results": {"warnings": ["The first layer's atoms have moved sideways against one another by 1.1 Å in rms, so that layer has turned or rearranged under the rest of the film, and the results are for that structure. In PET-MAD this placing takes 0.72 J/m² to part, against a median of 0.83 for all 16.", "Relaxed from where they part, the two sides would give 1.26 J/m². The work to part is less, since a side lies lower when it's relaxed as it was first made."]}, "run_times": ["search of a film's placings with PET-MAD (132 atoms): 170 s on 16 vCPUs (AMD EPYC).", "r²SCAN+rVV10 relaxation of a slab, 5 runs (36 to 132 atoms): 24 to 872 s each on 16 vCPUs (AMD EPYC, Intel Xeon).", "r²SCAN+rVV10 levels of a slab (132 atoms): 70 s on 16 vCPUs (Intel Xeon)."]}